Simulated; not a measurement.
{"formula": "CaGa2As2", "space_group": "P6_3/mmc", "property": "point defect", "of": {"defect": "S on As's site"}, "method": {"name": "r²SCAN supercell at one k-point, searched from several starting structures in PBEsol, corrected for its size, and set against HSE06's band edges", "program": "VASP 6.6.1, with our DFT code for the band edges and the permittivity, and pydefect 0.10.1 for the correction"}, "notes": ["Only the nearest neighbours are listed, so longer bonds may be left out."], "caution": "Some of these results are doubtful; see the notes after them.", "structure": {"cell": {"a": 3.975, "c": 16.729}, "sites": [["Ca", "2a", 0, 0, 0], ["Ga", "4f", "1/3", "2/3", 0.1769], ["As", "4f", "1/3", "2/3", 0.6153]], "relaxed_in": "r²SCAN", "starting_structure": "a guess, made by putting other elements into another crystal's structure, and relaxing or resizing it with learned potentials"}, "values": {"host_band_gap_eV": 0.48, "stable_charges": null, "transition_levels": [{"charges": "+1/0", "above_valence_band_eV": null, "below_conduction_band_eV": null}], "formation_energy_with_fermi_level_at_valence_band_top_eV": {"+1": 1.86, "0": null}, "formation_energy_with_fermi_level_in_mid_gap_eV": 2.1, "growth_for_these_energies": {"favours_the_defect": "most", "chemical_potentials_from_elements_at_0_K_eV": {"S": -2.85, "As": -0.9}, "in_equilibrium_with": ["solid GaAs from the Materials Project", "solid CaGa₄ from the Materials Project", "solid CaS from the Materials Project"]}}, "ground_state": {"method": "r²SCAN", "program": "our DFT code", "energy_above_hull_meV_per_atom": 0, "magnetic_order": "none"}, "notes_on_the_results": {"notes": ["Charges from +1 to −1 were calculated, in a supercell of 70 atoms whose images lie 10.5 Å apart. There, at one mean-value k-point, away from Γ, VASP relaxed twelve defect structures with PBEsol, and then, with r²SCAN, the best at each charge that the defect held. A relaxation stops, often at its first step in the second functional, once it is predicted to gain under 4 meV more in the first or 8 meV in the second, and that gain is counted. One that runs out of steps may have up to 50 meV left. The size correction (after Kumagai and Oba) uses a static permittivity of 16 to 20 by axis, from our DFT code's perturbation theory with r²SCAN. That functional gives this crystal a direct gap of only 0.44 eV, so the permittivity is a rough one, from a coarse k-mesh that avoids the points of high symmetry.", "Aligned by the mean electrostatic potential, HSE06's valence-band top lies 0.09 eV below r²SCAN's, and its conduction-band bottom 0.14 eV above r²SCAN's, whose gap is 0.25 eV with the supercell's settings. Unless it is said below, a deep level stays put while those edges move, so its depth changes by that edge's shift.", "The level (+1/0) isn't settled: at a charge of 0, the search for a trapped electron found only one that has at most a quarter of its orbital on any one atom, and whose depth this method can't give. Whatever that state's energy, the charges +1 and −1 cross 0.34 eV above the valence-band top and 0.14 eV below the conduction-band bottom, so the donor level is at least that deep.", "At a charge of +1, it has 3 Ga at 2.55 to 2.58 Å and 3 Ca at 2.99 Å, where As had 3 Ga at 2.52 Å and 3 Ca at 3.00 Å. At a charge of −1, it has 2 Ga at 2.45 to 2.48 Å and 3 Ca at 2.79 to 2.92 Å, where As had 3 Ga at 2.52 Å and 3 Ca at 3.00 Å (of which 1 Ga is now 4.36 Å away), and one Ga atom has moved 1.6 Å away from the defect's site.", "These further numbers aren't settled. A state at a charge of 0 isn't counted, since a carrier might trap itself more deeply. If it is counted, then by r²SCAN's own states, at +1, 0 and −1, the metastable (+1/0) lies 0.02 eV below the conduction-band bottom. At a charge of 0 the search for a trapped electron found one that is bound by 0.08 eV, but only 24% of it lies on its leading atom. The distortion that traps the electron costs 0.28 eV, so that its light would peak at 0.12 eV.", "Whether a charge more negative than 0 is stable isn't known, since that turns on an energy that this method can't give.", "These numbers aren't settled, and are only for information. The charges that came out stable are +1 and −1. With the Fermi level at the valence-band top, the formation energy came out at 2.32 eV or less at a charge of 0 and 2.53 eV at −1. A bound isn't a run's energy, but that of the next charge with a weakly bound carrier added. Counted from the valence-band top, the runs put the level (+1/−1) at 0.34 eV.", "The remaining notes are on the crystal's structure and ground state.", "In r²SCAN, a gap as narrow as this crystal's is often half the real one, or less."], "on_the_method": {"known_error": "Twenty donors' levels were 0.15 eV from measured ones on average, but the seven deeper than 0.1 eV were 0.4 off and the worst 1.4; formation energies were 0.5 eV off for Schottky and Frenkel pairs, nearly all in halides, and a like calculation of neutral oxygen vacancies was 0.8 eV off."}}, "run_times": {"this_property": ["Our DFT code, r²SCAN single point (10 atoms, 72 k-points): 11 s on 4 vCPUs (Intel Xeon).", "Our DFT code, HSE06 single point with band energies, 2 runs (10 atoms, 98 k-points): 47 s (bands at 1 k-point) and 58 s (bands at 3 k-points) on 16 vCPUs (AMD EPYC).", "Our DFT code, r²SCAN single point with band energies (10 atoms, 128 k-points, bands at 4 k-points): 11 s on 4 vCPUs (Intel Xeon).", "Our DFT code, r²SCAN DFPT permittivity and Born charges with their ground state (10 atoms, 72 k-points): 87 s on 16 vCPUs (AMD EPYC).", "Our DFT code, r²SCAN DFPT Γ-point phonons with their ground state (10 atoms, 72 k-points): 12 min on 16 vCPUs (Intel Xeon).", "pydefect, finite-size charge corrections, 22 runs: 2 to 3 s each on 4 vCPUs, summing to 56 s.", "Its runs, timed or not, include those on the perfect crystal, and any on an element, but not those behind its hull of competing phases."]}}